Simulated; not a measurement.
{"series": "IrO(CH2CHCHCH2)*, on the clean faces of conductors", "what_changes": "the face", "about": "These values are gathered from the members' own records, and the series may have further members that aren't given here. A pair of members is compared in the methods that have both. The methods disagree on it if two put it in opposite orders, each by more than any stated margin, and it's otherwise too close to tell if one is within that margin. Signs are counted likewise. A percentage is null where the mean size is within the margin. Agreement between methods doesn't show that they're right.", "quantities": [{"quantity": "the energy of Ir(solid) + 4 CH4(g) + H2O(g) → IrO(CH2CHCHCH2)* + 6 H2(g), in eV", "methods_and_checks": ["Plane-wave PAW DFT. rev-vdW-DF2 made the structures and vibrations, from starts that learned potentials proposed, and r²SCAN+rVV10, optB88-vdW and RPBE are single points on those structures. optB88-vdW is close kin to rev-vdW-DF2, so their agreement shows little, and RPBE has no dispersion, so it binds large fragments too weakly. A star marks what is adsorbed. Each fragment is alone in its cell on a clean face, where a film that grows is crowded and rough. Energies are electronic, with no zero-point energy unless they say so. Against 9 binding energies of H, O and small molecules on Ru, Rh and Ir, derived from measurements, the mean absolute error was 0.33 eV (29% of the mean size) in rev-vdW-DF2, 0.49 (43%) in r²SCAN+rVV10, 0.33 (29%) in optB88-vdW and 0.29 (25%) in RPBE. In rev-vdW-DF2, all of them were too strong. RPBE's error is mostly that of NH₃ and two alkanes, which it binds too weakly or not at all. In rev-vdW-DF2, 7 differences between them of over 0.2 eV (0.61 on average) were 25% off, and 100% had the right sign. So rev-vdW-DF2 missed our pass mark (0.2 eV and 25%, with differences under 50% off and 85% right in sign). Trends between faces are barely tested. No measured case had a halogen, a precursor or a large ligand, or was on Mo or a compound. In all 26 whole reactions that were checked against tabulated enthalpies (of metal halides, carbonyls and RuO₄), all four methods put the way from the gaseous precursor to the film too far uphill, by a mean 1.6 to 1.9 eV a molecule (47% to 57% of the mean size). Their spread doesn't show this error, and how it's shared among the steps is unknown."], "members": [{"member": "Ir(100)", "note": "In DFT 1 of its 6 starts didn't stay whole, and the lowest of those became IrO* + CH2CHCHCH2*, so this minimum may be a high and short-lived one, whose energy is no guide to how strongly the face binds it.", "rev-vdW-DF2": 3.07, "r²SCAN+rVV10": 3.3, "optB88-vdW": 3.01, "RPBE": 4.89}, {"member": "Ir(111)", "rev-vdW-DF2": 4.18, "r²SCAN+rVV10": 4.37, "optB88-vdW": 4.09, "RPBE": 5.94}, {"member": "Ir(211)", "rev-vdW-DF2": 2.38, "r²SCAN+rVV10": 2.56, "optB88-vdW": 2.37, "RPBE": 4.14}], "agreement": {"margin": 0.05, "all methods but RPBE": {"on_each_member's_sign": {"agree": 3, "disagree": 0}, "on_each_pair's_order": {"agree": 3, "disagree": 0}}, "all methods": {"on_each_member's_sign": {"agree": 3, "disagree": 0}, "on_each_pair's_order": {"agree": 3, "disagree": 0}}, "r²SCAN+rVV10 against rev-vdW-DF2": {"on_each_member's_sign": {"agree": 3, "disagree": 0}, "on_each_pair's_order": {"agree": 3, "disagree": 0}, "mean_difference": 0.2, "mean_absolute_difference_as_percent_of_the_mean_size": 6.2, "mean_absolute_difference_in_changes_between_members_as_percent_of_their_mean_size": 2.8}, "optB88-vdW against rev-vdW-DF2": {"on_each_member's_sign": {"agree": 3, "disagree": 0}, "on_each_pair's_order": {"agree": 3, "disagree": 0}, "mean_difference": -0.0533, "mean_absolute_difference_as_percent_of_the_mean_size": 1.7, "mean_absolute_difference_in_changes_between_members_as_percent_of_their_mean_size": 4.4}, "RPBE against rev-vdW-DF2": {"on_each_member's_sign": {"agree": 3, "disagree": 0}, "on_each_pair's_order": {"agree": 3, "disagree": 0}, "mean_difference": 1.78, "mean_absolute_difference_as_percent_of_the_mean_size": 55.5, "mean_absolute_difference_in_changes_between_members_as_percent_of_their_mean_size": 3.3}}}]}